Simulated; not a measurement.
{"title": "On bare CaO(100), one Ca atom takes 2 Cl and then 1 py", "sort": "ligand addition", "process": "A model of a step in thermal atomic layer etching. Materials and reagents are varied systematically, so this pair needn't be a known or workable etch.", "surface": "bare CaO(100). The reacting atom is one of the top Ca atoms, chosen for its low coordination. It starts with 5 O as neighbours.", "notation": "Each energy is that of its equation's right side less the left, so it's negative where energy is released. What isn't in square brackets is a gas. py is pyridine.", "series": [{"series": "On oxides, a metal atom takes 2 Cl and then 1 py", "what_changes": "the surface", "here": "bare CaO(100)"}, {"series": "On the (100) face of a rock-salt oxide, a metal atom takes 2 Cl and then 1 py", "what_changes": "the compound", "here": "CaO"}, {"series": "On bare CaO(100), one Ca atom takes 2 Cl and then 1 of a neutral base", "what_changes": "the ligand", "here": "py"}, {"series": "On bare CaO(100), one Ca atom takes 2 Cl and then one py after another", "what_changes": "their number", "here": 1}], "method": {"slab": "The slab was cut from the crystal, at r²SCAN+rVV10's lattice, as a stoichiometric and nonpolar one whose ending the learned potential PET-MAD chose. Both its sides were relaxed in r²SCAN+rVV10 before its lowest atoms were held. For this record DFT relaxed all but the 24 held atoms of the slab's 96 (Ca₄₈O₄₈), in a periodic cell of 12.19 by 12.19 Å at 67° (1.37 nm²) that is 27.5 Å high.", "dft": "Plane-wave PAW DFT in our DFT code, with a cutoff of 570 eV (around which the plane waves fade out), the Γ point alone, Gaussian smearing of 0.02 eV and a dipole correction. Each gas is one molecule in a box, at the same cutoff. Structures were converged on r²SCAN+rVV10's own forces, to 0.03 eV/Å unless a doubt says otherwise, by our optimiser, in which a learned potential only chooses the next point. Each energy is then a single point with a search for lower electronic states, magnetic ones included. The values in HSE06-D3(BJ), rev-vdW-DF2, RPBE and ωB97M-V are such single points on r²SCAN+rVV10's structures, and not those methods' own minima or saddles. RPBE has no dispersion term, so can put a state that dispersion binds, as it does a large adsorbed molecule, far too high.", "search": "Each changed surface was searched with the potential PET-MAD-S 1.6, learned from r²SCAN without spin, with D3(BJ) added, in 480 to 720 relaxations from random starts, short hot dynamics, ligands placed anew, hops of anions and hops of protons. Only forms in which every ligand is whole and bonded to the reacting atom, and no other metal atom has moved by over 1.6 Å, were counted. Those counts include a deeper search, from new starts and with more moves of anions, for the surface with 2 Cl on its Ca atom and 2 H on its O atoms, the surface with 2 Cl and 1 py on its Ca atom and 2 H on its O atoms and the surface without its Ca atom and with 2 H in its place. Some of its starts had the Cl and OH where other ligands' searches had put them. The vacancy was also searched without the limit on moves, which gained 0.1 eV at most. Molecules' shapes and spins were searched with the learned potential OrbMol-v2. DFT relaxed the lowest one or few of each, and its own lowest is given. A lower form may exist.", "crystal": "The bulk crystal is CaO in the space group Fm-3m, relaxed in r²SCAN+rVV10, with a 8×8×8 mesh of k-points."}, "known_errors": ["This sort of step hasn't been checked against measurements on surfaces.", "A search with twice the effort and another seed led DFT to a form of one of the changed surfaces over 0.1 eV lower in 11 of 46 repeated cases (by up to 1.33 eV). Those repeats were made without any deeper search. On halides, slabs with 1.5 to 2.1 times the atoms changed 12 cases' energies by 0.076 eV on average (2.1% of their mean size), and by at most 0.22. VASP, on the same structures and where it found the same total moments, changed 26 cases' energies by 0.035 eV on average (1.3% of their mean size), and by at most 0.18. A finer k-mesh changed 24 cases' energies by 0.007 eV on average (0.2% of their mean size), and by at most 0.08.", "With two or more ligands on the atom, one search alone can miss a far lower form. ", "Molecules and crystals passed our check of the changes between like cases, against measured or tabulated enthalpies, which include the vibrations that these energies lack. r²SCAN+rVV10's mean errors, with their shares of the enthalpies' mean size, were 0.17 eV (5%) for 19 sublimations of halides, 0.10 eV (9%) for 13 gaseous dimers and adducts, 0.31 eV (33%) for 9 gas reactions that each exchange two to four F for Cl (half of it from InF₃ alone) and 0.33 eV (35%) for 4 reactions that form gaseous acetylacetonates. In the first two groups its values mostly lie above the enthalpies. On r²SCAN+rVV10's structures the four shares were 4, 8, 50 and 52% in HSE06-D3(BJ); 11, 10, 39 and 46% in rev-vdW-DF2; 43, 42, 41 and 53% in RPBE; 4, 5, 35 and 24% in ωB97M-V.", "Energies are electronic ones, extrapolated to no smearing, with no zero-point, thermal or entropy terms and no spin–orbit coupling. They hold for this slab and coverage, and the slab's size wasn't varied for this case.", "These are differences between minima. No barrier was calculated, nor any decomposition of the ligands, and each gas is the one written molecule, though some would condense or form larger ones."], "values": [{"quantity": "energy to take up the last ligand", "definition": "[the surface with 2 Cl on its Ca atom and 2 H on its O atoms] + pyridine → [the surface with 2 Cl and 1 py on its Ca atom and 2 H on its O atoms]", "eV": {"r²SCAN+rVV10": -0.91, "HSE06-D3(BJ)": -0.98, "rev-vdW-DF2": -0.82, "RPBE": -0.18, "ωB97M-V": -0.95}, "agreement": "The 4 methods with dispersion agree on the sign, and span 0.16 eV, or 18% of r²SCAN+rVV10's value. RPBE, without dispersion, has the same sign as r²SCAN+rVV10."}, {"quantity": "energy for the atom to leave with its ligands", "definition": "[the surface with 2 Cl and 1 py on its Ca atom and 2 H on its O atoms] → [the surface without its Ca atom and with 2 H in its place] + CaCl₂(py)", "eV": {"r²SCAN+rVV10": 4.22, "HSE06-D3(BJ)": 4.7, "rev-vdW-DF2": 3.77, "RPBE": 2.18, "ωB97M-V": 4.24}, "agreement": "The 4 methods with dispersion agree on the sign, and span 0.93 eV, or 22% of r²SCAN+rVV10's value. RPBE, without dispersion, has the same sign as r²SCAN+rVV10."}, {"quantity": "energy of the whole removal from this site", "definition": "[the starting surface] + 2 HCl + pyridine → [the surface without its Ca atom and with 2 H in its place] + CaCl₂(py)", "eV": {"r²SCAN+rVV10": -1.13, "HSE06-D3(BJ)": -0.97, "rev-vdW-DF2": -0.99, "RPBE": -1.3, "ωB97M-V": -1.08}, "agreement": "The 4 methods with dispersion agree on the sign, and span 0.16 eV, or 14% of r²SCAN+rVV10's value. RPBE, without dispersion, has the same sign as r²SCAN+rVV10."}, {"quantity": "energy of the whole removal from the bulk crystal", "definition": "[one Ca atom's share of the bulk crystal] + 2 HCl + pyridine → CaCl₂(py) + H₂O", "eV": {"r²SCAN+rVV10": -0.33, "HSE06-D3(BJ)": -0.24, "rev-vdW-DF2": -0.31, "RPBE": -0.93, "ωB97M-V": -0.36}, "agreement": "The 4 methods with dispersion agree on the sign, and span 0.12 eV, or 36% of r²SCAN+rVV10's value. RPBE, without dispersion, has the same sign as r²SCAN+rVV10."}], "notes": ["In the search for the surface with 2 Cl on its Ca atom and 2 H on its O atoms, the learned potential met a form 0.14 eV below its own lowest, in which a ligand was no longer bonded to the reacting atom, and which DFT didn't calculate. That form was passed over, so the state may be metastable.", "In the search for the surface with 2 Cl and 1 py on its Ca atom and 2 H on its O atoms, the learned potential met a form 0.26 eV below its own lowest, in which a ligand was no longer bonded to the reacting atom, and which DFT didn't calculate. That form was passed over, so the state may be metastable."], "states": {"about": "All of these are r²SCAN+rVV10's, unless a key names another method. An atom's number is its place in the cell, and a bonded neighbour is any atom within about 1.3 times the sum of the covalent radii. A slab's gap and edges are those of the whole thin slab at its k-points, surface states and underside included, so they aren't the material's own. Where a molecule has no bound empty level, its LUMO is a state of its box. The dipole is the whole cell's, and is positive where its positive end is on top. Numbers differ from state to state. Positions are those of the reacting atom, its ligands and their bonded neighbours, or of the atoms around a vacancy, with the vacuum along +z.", "each": [{"state": "the starting surface", "formula": "Ca₄₈O₄₈", "bonded_neighbours_Å": {"Ca41": "O55 2.35, O77 2.39, O81 2.39, O76 2.39, O79 2.39"}, "bonds_that_tie_it_to_the_surface_Å": {"Ca41": [2.35, 2.39, 2.39, 2.39, 2.39]}, "bader_charges_e": {"Ca41": 1.54}, "gap_eV": {"r²SCAN+rVV10": 3.33, "HSE06-D3(BJ)": 4.01}, "band_edges_from_the_vacuum_eV": {"r²SCAN+rVV10": {"highest_filled": -4.25, "lowest_empty": -0.92}, "HSE06-D3(BJ)": {"highest_filled": -4.85, "lowest_empty": -0.83}}, "dipole_e_Å": 0.01, "positions_Å": "Ca41 8.44 5.63 13.12; O55 8.44 5.63 10.77; O76 10.78 5.16 13.09; O77 8.91 7.97 13.09; O79 7.97 3.28 13.09; O81 6.09 6.09 13.09"}, {"state": "the surface with 2 Cl on its Ca atom and 2 H on its O atoms", "formula": "Ca₄₈H₂O₄₈Cl₂", "other_starts_relaxed_by_dft_lie_higher_by_eV": [0.13, 0.16, 0.16], "bonded_neighbours_Å": {"Ca41": "O81 2.30, O79 2.30, O77 2.64, O76 2.64, O55 2.66, H98 2.56, H100 2.56, Cl99 3.03, Cl97 3.04", "H98": "O77 0.99, Ca44 2.51, Ca41 2.56", "H100": "O76 0.99, Ca42 2.51, Ca41 2.56"}, "bonds_that_tie_it_to_the_surface_Å": {"Ca41": [2.3, 2.3, 2.64, 2.64, 2.66]}, "ligands'_bonds_to_metal_atoms_Å": ["Cl: Cl97–Ca41 3.04, Cl97–Ca44 2.78", "Cl: Cl99–Ca41 3.03, Cl99–Ca42 2.79"], "rise_from_its_starting_place_Å": 0.32, "bader_charges_e": {"Ca41": 1.57, "Cl97": -0.81, "Cl99": -0.81, "sum over the ligands": -1.62}, "gap_eV": {"r²SCAN+rVV10": 3.4, "HSE06-D3(BJ)": 4.09}, "dipole_e_Å": -1.22}, {"state": "the surface with 2 Cl and 1 py on its Ca atom and 2 H on its O atoms", "formula": "Ca₄₈C₅H₇NO₄₈Cl₂", "other_starts_relaxed_by_dft_lie_higher_by_eV": [0.01], "bonded_neighbours_Å": {"Ca41": "O79 2.29, O81 2.29, O76 2.80, O77 2.81, N101 2.76, Cl99 3.00, Cl97 3.00", "H98": "O77 0.98, Ca44 2.52", "H100": "O76 0.98, Ca42 2.52"}, "bonds_that_tie_it_to_the_surface_Å": {"Ca41": [2.29, 2.29, 2.8, 2.81]}, "ligands'_bonds_to_metal_atoms_Å": ["Cl: Cl97–Ca41 3.00, Cl97–Ca44 2.83", "Cl: Cl99–Ca41 3.00, Cl99–Ca42 2.83", "py: N101–Ca41 2.76, N101–Ca46 2.65"], "rise_from_its_starting_place_Å": 0.63, "bader_charges_e": {"Ca41": 1.58, "Cl97": -0.82, "Cl99": -0.82, "N101": -1.33, "sum over the ligands": -1.64}, "gap_eV": {"r²SCAN+rVV10": 2.79, "HSE06-D3(BJ)": 3.85}, "band_edges_from_the_vacuum_eV": {"r²SCAN+rVV10": {"highest_filled": -5.03, "lowest_empty": -2.24}, "HSE06-D3(BJ)": {"highest_filled": -5.69, "lowest_empty": -1.85}}, "dipole_e_Å": -0.57, "positions_Å": "Ca41 8.12 5.41 13.75; Ca42 10.28 2.71 13.22; Ca44 6.46 8.45 13.22; Ca46 5.57 3.72 13.14; O76 10.85 5.25 13.12; O77 9.02 8.00 13.12; O79 7.94 3.24 13.06; O81 6.05 6.08 13.06; Cl97 7.62 7.66 15.68; H98 8.78 7.95 14.07; Cl99 10.00 4.09 15.68; H100 10.72 5.04 14.07; N101 6.41 4.27 15.60; C102 6.79 3.14 16.21; C103 6.26 2.74 17.43; C104 5.31 3.54 18.04; C105 4.94 4.73 17.43; C106 5.51 5.05 16.21; H107 7.56 2.58 15.70; H108 6.60 1.82 17.88; H109 4.88 3.26 18.99; H110 4.22 5.39 17.88; H111 5.29 5.98 15.70"}, {"state": "pyridine", "formula": "C₅H₅N", "bader_charges_e": {"N1": -1.24}}, {"state": "the surface without its Ca atom and with 2 H in its place", "formula": "Ca₄₇H₂O₄₈", "other_starts_relaxed_by_dft_lie_higher_by_eV": [0.13, 0.38], "bonded_neighbours_Å": {"H96": "O75 0.97", "H97": "O80 0.97", "O75": "H96 0.97, Ca38 2.39, Ca21 2.46, Ca40 2.49, Ca41 2.49", "O80": "H97 0.97, Ca44 2.39, Ca30 2.46, Ca45 2.49, Ca43 2.49", "O54": "Ca22 2.27, Ca30 2.33, Ca21 2.33, Ca20 2.35, Ca24 2.35", "O76": "Ca39 2.24, Ca20 2.30, Ca43 2.32, Ca40 2.32", "O78": "Ca42 2.24, Ca24 2.30, Ca41 2.32, Ca45 2.32"}, "gap_eV": {"r²SCAN+rVV10": 3.33, "HSE06-D3(BJ)": 4.01}, "dipole_e_Å": 0.01, "positions_Å": "O54 8.44 5.63 10.60; O75 10.83 5.14 13.19; O76 8.94 8.16 13.10; O78 7.93 3.09 13.10; O80 6.04 6.11 13.19; H96 9.90 5.32 13.38; H97 6.97 5.93 13.38"}, {"state": "CaCl₂(py)", "formula": "CaC₅H₅NCl₂", "bonded_neighbours_Å": {"Ca1": "N4 2.41, Cl2 2.50, Cl3 2.50"}, "bader_charges_e": {"Ca1": 1.61, "Cl2": -0.83, "Cl3": -0.83, "N4": -1.35}, "homo_lumo_gap_eV": {"r²SCAN+rVV10": 3.76, "HSE06-D3(BJ)": 4.76}, "positions_Å": "Ca1 7.91 11.06 8.03; Cl2 5.94 9.54 7.80; Cl3 9.22 13.16 8.34; N4 9.71 9.46 7.88; C5 10.98 9.86 7.97; C6 12.04 8.97 7.88; C7 11.77 7.62 7.71; C8 10.45 7.21 7.63; C9 9.45 8.16 7.72; H10 11.14 10.93 8.10; H11 13.06 9.34 7.95; H12 12.58 6.90 7.65; H13 10.20 6.16 7.50; H14 8.40 7.88 7.66"}, {"state": "HCl", "formula": "HCl", "bonded_neighbours_Å": {"H1": "Cl2 1.28"}, "bader_charges_e": {"H1": 0.29, "Cl2": -0.29}}, {"state": "H₂O", "formula": "H₂O", "bonded_neighbours_Å": {"H1": "O2 0.96"}, "bader_charges_e": {"H1": 0.57, "O2": -1.14}}]}, "run_times": ["r²SCAN+rVV10 relaxation in our DFT code, with the learned potential PET-MAD choosing the steps, 13 runs (96 to 111 atoms): 32 to 84 s each on 16 vCPUs (AMD EPYC, Intel Xeon).", "r²SCAN+rVV10 single point in our DFT code, with a search for lower electronic states, 13 runs (96 to 111 atoms): 50 to 163 s each on 16 vCPUs (AMD EPYC, Intel Xeon).", "search for low forms with the learned potential PET-MAD and D3(BJ), 17 runs (97 to 124 atoms): 563 to 3,334 s each on 16 vCPUs (AMD EPYC, Intel Xeon).", "search for low forms with the learned potential PET-MAD and D3(BJ) (96 atoms): 1,881 s on 32 vCPUs (AMD EPYC).", "rev-vdW-DF2 single point in our DFT code, with a search for lower electronic states, 5 runs (96 to 111 atoms): 40 to 60 s each on 16 vCPUs (AMD EPYC).", "RPBE single point in our DFT code, with a search for lower electronic states, 5 runs (96 to 111 atoms): 28 to 58 s each on 16 vCPUs (AMD EPYC, Intel Xeon).", "HSE06-D3(BJ) single point in our DFT code, with a search for lower electronic states, 3 runs (96 to 97 atoms): 18 to 23 s each on one H200.", "ωB97M-V single point in our DFT code, with a search for lower electronic states, 2 runs (96 to 97 atoms): 26 s each on one H200.", "HSE06-D3(BJ) single point in our DFT code, with a search for lower electronic states, 2 runs (100 to 111 atoms): 19 to 20 s each on one H100.", "ωB97M-V single point in our DFT code, with a search for lower electronic states, 3 runs (97 to 111 atoms): 29 to 33 s each on one H100.", "search for a molecule's low forms with the learned potential OrbMol-v2, 4 runs (2 to 14 atoms): 8 to 45 s each on 8 vCPUs (AMD EPYC, Intel Xeon).", "r²SCAN+rVV10 relaxation of a molecule in our DFT code, with the learned potential OrbMol-v2 choosing the steps, 4 runs (2 to 14 atoms): 13 to 208 s each on 16 vCPUs (AMD EPYC).", "r²SCAN+rVV10 single point of a molecule in our DFT code, with a search for lower electronic states, 3 runs (2 to 11 atoms): 32 to 74 s each on 8 vCPUs (AMD EPYC).", "rev-vdW-DF2 single point of a molecule in our DFT code, with a search for lower electronic states, 3 runs (2 to 11 atoms): 18 to 30 s each on 8 vCPUs (AMD EPYC).", "RPBE single point of a molecule in our DFT code, with a search for lower electronic states, 3 runs (2 to 11 atoms): 9 to 16 s each on 8 vCPUs (AMD EPYC).", "HSE06-D3(BJ) single point of a molecule in our DFT code, with a search for lower electronic states, 3 runs (2 to 11 atoms): 17 to 37 s each on 8 vCPUs (AMD EPYC).", "ωB97M-V single point of a molecule in our DFT code, with a search for lower electronic states, 3 runs (2 to 11 atoms): 60 to 92 s each on 8 vCPUs (AMD EPYC).", "r²SCAN+rVV10 single point of a molecule in our DFT code, with a search for lower electronic states (14 atoms): 182 s on 16 vCPUs (Intel Xeon).", "rev-vdW-DF2 single point of a molecule in our DFT code, with a search for lower electronic states (14 atoms): 26 s on 16 vCPUs (AMD EPYC).", "RPBE single point of a molecule in our DFT code, with a search for lower electronic states (14 atoms): 19 s on 16 vCPUs (AMD EPYC).", "HSE06-D3(BJ) single point of a molecule in our DFT code, with a search for lower electronic states (14 atoms): 15 s on one H100.", "ωB97M-V single point of a molecule in our DFT code, with a search for lower electronic states (14 atoms): 24 s on one H100.", "r²SCAN+rVV10 single point of the bulk crystal in our DFT code, with a search for lower electronic states (2 atoms): 4 s on 16 vCPUs (AMD EPYC).", "rev-vdW-DF2 single point of the bulk crystal in our DFT code, with a search for lower electronic states (2 atoms): 3 s on 16 vCPUs (AMD EPYC).", "RPBE single point of the bulk crystal in our DFT code, with a search for lower electronic states (2 atoms): 3 s on 16 vCPUs (AMD EPYC).", "HSE06-D3(BJ) single point of the bulk crystal in our DFT code, with a search for lower electronic states (2 atoms): 15 s on one H200.", "ωB97M-V single point of the bulk crystal in our DFT code, with a search for lower electronic states (2 atoms): 13 s on one H200."]}